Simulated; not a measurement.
{"formula": "Bi25O35(AsO4)", "space_group": "P1", "property": "relaxed structure and formation energy", "method": {"name": "r²SCAN", "program": "dft", "known_error": "On oxides and halides in our tests, it missed measured formation enthalpies by 0.07 eV per atom and volumes by 1% on average. Its competing phases and elements may have used any of our builds. Put on one zero, their energies agreed within 0.13 meV per atom in nine of ten, but about one magnetic run in fifty ended in another state."}, "notes": ["A learned potential took the relaxation's first steps, and DFT finished it. No distortion of lower symmetry was looked for, except any that an order of spins or orbitals brings, so the crystal may be unstable against one.", "The hull is built from a list of measured and predicted phases of these elements, in the same method. Most of those were relaxed by a learned potential and then loosely by DFT, which in a few left the potential's cell as it was.", "Without spin–orbit coupling, which lowers free atoms of Tl, Pb, Bi and Po, the cohesive energy is too high.", "The states at the Fermi level are averaged over about 0.1 eV.", "A label such as Bi1 counts that element's sites, in the structure's order.", "The formation energy is relative to rhombohedral Bi, black As (not its usual form) and O₂ molecules.", "Our list of phases has no other structure of this formula, so none was compared."], "structure": {"cell": {"a": 8.931, "b": 8.943, "c": 14.492, "alpha": 90.3, "beta": 90.35, "gamma": 109.74}, "sites": [["Bi", "1a", 0, 0, 0], ["Bi", "1a", 0.0009, 0.6707, 0.5268], ["Bi", "1a", 0.0014, 0.6615, 0.1719], ["Bi", "1a", 0.0905, 0.9031, 0.7522], ["Bi", "1a", 0.1301, 0.4449, 0.356], ["Bi", "1a", 0.158, 0.1175, 0.5233], ["Bi", "1a", 0.2091, 0.061, 0.2706], ["Bi", "1a", 0.237, 0.732, 0.9466], ["Bi", "1a", 0.249, 0.4078, 0.1135], ["Bi", "1a", 0.2838, 0.311, 0.8538], ["Bi", "1a", 0.3354, 0.6497, 0.6956], ["Bi", "1a", 0.4043, 0.8632, 0.4249], ["Bi", "1a", 0.4687, 0.8323, 0.1752], ["Bi", "1a", 0.4882, 0.4921, 0.4983], ["Bi", "1a", 0.492, 0.1656, 0.0216], ["Bi", "1a", 0.5034, 0.1713, 0.676], ["Bi", "1a", 0.5891, 0.3891, 0.2516], ["Bi", "1a", 0.6365, 0.9431, 0.8513], ["Bi", "1a", 0.659, 0.6256, 0.0187], ["Bi", "1a", 0.7097, 0.5691, 0.7732], ["Bi", "1a", 0.7291, 0.2346, 0.4512], ["Bi", "1a", 0.78, 0.7983, 0.3447], ["Bi", "1a", 0.8422, 0.1544, 0.1894], ["Bi", "1a", 0.9035, 0.3639, 0.9318], ["Bi", "1a", 0.9551, 0.3203, 0.6773], ["As", "1a", 0.7331, 0.8954, 0.5987], ["O", "1a", 0.0065, 0.3695, 0.0954], ["O", "1a", 0.0289, 0.5758, 0.6548], ["O", "1a", 0.0349, 0.1968, 0.9001], ["O", "1a", 0.0447, 0.203, 0.2846], ["O", "1a", 0.1288, 0.8928, 0.5971], ["O", "1a", 0.1682, 0.9499, 0.9166], ["O", "1a", 0.163, 0.9699, 0.41], ["O", "1a", 0.1853, 0.4618, 0.7848], ["O", "1a", 0.2282, 0.6549, 0.474], ["O", "1a", 0.2301, 0.7668, 0.0972], ["O", "1a", 0.2284, 0.1392, 0.7286], ["O", "1a", 0.2329, 0.1747, 0.0836], ["O", "1a", 0.2957, 0.3451, 0.4094], ["O", "1a", 0.297, 0.8312, 0.7736], ["O", "1a", 0.3086, 0.8246, 0.2842], ["O", "1a", 0.3177, 0.496, 0.9821], ["O", "1a", 0.414, 0.1939, 0.5434], ["O", "1a", 0.4752, 0.875, 0.9682], ["O", "1a", 0.5022, 0.4017, 0.718], ["O", "1a", 0.5226, 0.0785, 0.1541], ["O", "1a", 0.5321, 0.6924, 0.3999], ["O", "1a", 0.5343, 0.6953, 0.7938], ["O", "1a", 0.5403, 0.8881, 0.5984], ["O", "1a", 0.6037, 0.3917, 0.0965], ["O", "1a", 0.6646, 0.4465, 0.4185], ["O", "1a", 0.6613, 0.47, 0.91], ["O", "1a", 0.6798, 0.9565, 0.2856], ["O", "1a", 0.7165, 0.6338, 0.2282], ["O", "1a", 0.7298, 0.1565, 0.9758], ["O", "1a", 0.7305, 0.2887, 0.5975], ["O", "1a", 0.7387, 0.7068, 0.596], ["O", "1a", 0.7985, 0.332, 0.2729], ["O", "1a", 0.7945, 0.8418, 0.9093], ["O", "1a", 0.8059, 0.3306, 0.7859], ["O", "1a", 0.8244, 0.9933, 0.5029], ["O", "1a", 0.8282, 0.9913, 0.6947], ["O", "1a", 0.9113, 0.6856, 0.0409], ["O", "1a", 0.974, 0.3699, 0.468], ["O", "1a", 0.9966, 0.8919, 0.2189]], "relaxed_in": "r²SCAN", "before_relaxation": {"source": "a guess, made by putting other elements into another crystal's structure, and relaxing or resizing it with learned potentials", "space_group": "P1", "cell": {"a": 8.968, "b": 8.969, "c": 14.566, "alpha": 90.24, "beta": 90.28, "gamma": 109.65}, "sites": [["Bi", "1a", 0, 0, 0], ["Bi", "1a", 0.0003, 0.6708, 0.5292], ["Bi", "1a", 0.003, 0.6616, 0.1709], ["Bi", "1a", 0.0913, 0.9026, 0.753], ["Bi", "1a", 0.1279, 0.44, 0.3566], ["Bi", "1a", 0.1583, 0.1151, 0.5246], ["Bi", "1a", 0.2035, 0.0606, 0.2718], ["Bi", "1a", 0.239, 0.735, 0.9478], ["Bi", "1a", 0.25, 0.4085, 0.1146], ["Bi", "1a", 0.2826, 0.3096, 0.8548], ["Bi", "1a", 0.3362, 0.6487, 0.6985], ["Bi", "1a", 0.4012, 0.8595, 0.4268], ["Bi", "1a", 0.4632, 0.8326, 0.1757], ["Bi", "1a", 0.4894, 0.493, 0.4973], ["Bi", "1a", 0.4964, 0.167, 0.022], ["Bi", "1a", 0.5018, 0.1712, 0.677], ["Bi", "1a", 0.5914, 0.3921, 0.2488], ["Bi", "1a", 0.6381, 0.9422, 0.8513], ["Bi", "1a", 0.6591, 0.625, 0.0182], ["Bi", "1a", 0.7088, 0.5692, 0.7731], ["Bi", "1a", 0.729, 0.2341, 0.4548], ["Bi", "1a", 0.7777, 0.8, 0.3453], ["Bi", "1a", 0.8431, 0.1563, 0.1905], ["Bi", "1a", 0.9035, 0.3646, 0.9313], ["Bi", "1a", 0.9543, 0.3191, 0.6787], ["As", "1a", 0.7321, 0.8953, 0.5984], ["O", "1a", 0.0092, 0.3782, 0.1012], ["O", "1a", 0.031, 0.574, 0.6548], ["O", "1a", 0.0348, 0.1969, 0.9013], ["O", "1a", 0.0367, 0.1976, 0.2907], ["O", "1a", 0.1312, 0.8921, 0.5983], ["O", "1a", 0.1663, 0.9494, 0.9172], ["O", "1a", 0.1655, 0.9705, 0.4116], ["O", "1a", 0.1854, 0.4599, 0.7859], ["O", "1a", 0.2253, 0.6531, 0.4721], ["O", "1a", 0.2297, 0.7746, 0.0982], ["O", "1a", 0.231, 0.1383, 0.7307], ["O", "1a", 0.2307, 0.1746, 0.0891], ["O", "1a", 0.2926, 0.3456, 0.4119], ["O", "1a", 0.2951, 0.8282, 0.7761], ["O", "1a", 0.311, 0.832, 0.2853], ["O", "1a", 0.3206, 0.4974, 0.9846], ["O", "1a", 0.4134, 0.195, 0.545], ["O", "1a", 0.4754, 0.8806, 0.968], ["O", "1a", 0.5019, 0.4006, 0.7206], ["O", "1a", 0.5261, 0.0778, 0.1526], ["O", "1a", 0.5303, 0.6915, 0.3989], ["O", "1a", 0.5343, 0.6946, 0.7967], ["O", "1a", 0.5389, 0.8861, 0.598], ["O", "1a", 0.6134, 0.3926, 0.0971], ["O", "1a", 0.6612, 0.4428, 0.4177], ["O", "1a", 0.6662, 0.4723, 0.9106], ["O", "1a", 0.6798, 0.9545, 0.2822], ["O", "1a", 0.72, 0.6328, 0.231], ["O", "1a", 0.7299, 0.1582, 0.9759], ["O", "1a", 0.7312, 0.2912, 0.5991], ["O", "1a", 0.7396, 0.7072, 0.594], ["O", "1a", 0.7934, 0.3273, 0.273], ["O", "1a", 0.7945, 0.8427, 0.9121], ["O", "1a", 0.8083, 0.3316, 0.7876], ["O", "1a", 0.8225, 0.9958, 0.5032], ["O", "1a", 0.8261, 0.9894, 0.6944], ["O", "1a", 0.9106, 0.6908, 0.0434], ["O", "1a", 0.9706, 0.3718, 0.4674], ["O", "1a", 0.9958, 0.8903, 0.2229]]}}, "values": {"formation_energy_eV_per_atom": -1.263, "energy_above_hull_meV_per_atom": 30, "cohesive_energy_eV_per_atom": 3.89, "band_gap_eV": 0.0, "states_at_fermi_level_per_eV_per_atom": 0.17, "unenhanced_sommerfeld_coefficient_mJ_per_K2_per_mol_of_atoms": 0.4, "density_g_per_cm3": 9.03, "volume_Å3_per_atom": 16.76, "magnetic_order": "none", "formation_energy_with_spin_orbit_eV_per_atom": -1.112, "band_gap_with_spin_orbit_eV": 0.0, "states_at_fermi_level_with_spin_orbit_per_eV_per_atom": 0.17, "dimensions_of_bonding": 3, "is_polar": true, "nearest_neighbours_Å": {"As–O": 1.7, "Bi–O": 2.08}, "neighbours": {"Bi1, Bi8, Bi10, Bi15 and Bi24": "5 O at 2.08 to 2.72 Å [more O from 3.10 Å]", "Bi2, Bi3, Bi11, Bi12, Bi14, Bi18 and Bi22": "5 O (3 at 2.09 to 2.25 and 2 at 2.54 to 2.85 Å) [more O from 3.06 Å]", "Bi4, Bi19 and Bi23": "5 O (4 at 2.09 to 2.49 and 1 at 2.75 to 2.92 Å) [1 more O at 3.07 to 3.13 Å]", "Bi5, Bi13 and Bi17": "5 O (4 at 2.11 to 2.51 and 1 at 2.98 to 3.03 Å) [1 more O at 3.36 to 3.41 Å]", "Bi6, Bi20 and Bi21": "6 O (3 at 2.10 to 2.24 and 3 at 2.56 to 3.03 Å) [1 more O at 3.31 to 3.37 Å]", "Bi7": "5 O (3 at 2.12 to 2.25, 1 at 2.56 and 1 at 2.88 Å) [1 more O at 3.11 Å]", "Bi9": "3 O (2 at 2.08 and 1 at 2.09 Å) [BiO₃ trigonal pyramid]", "Bi16": "6 O (4 at 2.11 to 2.50 and 2 at 2.88 to 3.03 Å) [1 more O at 3.31 Å]", "Bi25": "5 O (3 at 2.09 to 2.24 and 2 at 2.54 to 2.79 Å) [1 more O at 3.06 Å]", "As": "4 O at 1.70 Å [AsO₄ tetrahedron]", "O1, O12 and O16": "4 Bi (1 at 2.08 to 2.09, 2 at 2.42 to 2.53 and 1 at 2.85 to 2.92 Å)", "O2, O7, O13, O14, O15, O26, O28, O29 and O39": "3 Bi (2 at 2.08 to 2.26 and 1 at 2.54 to 2.66 Å, the nearest two 117 to 122° apart)", "O3, O4, O5, O10, O21, O22, O24 and O30": "3 Bi at 2.17 to 2.30 Å", "O6, O9 and O27": "3 Bi at 2.10 to 2.47 Å", "O8 and O25": "3 Bi (2 at 2.10 to 2.21 and 1 at 2.51 to 2.54 Å, the nearest two 118 to 120° apart)", "O11 and O33": "4 Bi (3 at 2.09 to 2.50 and 1 at 3.02 to 3.03 Å)", "O17, O18 and O34": "4 Bi (2 at 2.09 to 2.26, 1 at 2.56 to 2.66 and 1 at 3.02 to 3.03 Å, the nearest two 118 to 120° apart)", "O19, O37 and O38": "3 Bi (2 at 2.10 to 2.15 and 1 at 2.71 to 2.75 Å, the nearest two 120 to 123° apart)", "O20 and O32": "4 Bi (2 at 2.11 to 2.13 and 2 at 2.74 to 3.03 Å, the nearest two 120° apart)", "O23, O31, O35 and O36": "1 As at 1.70 Å and 3 Bi at 2.67 to 2.88 Å"}, "shortest_distances_of_other_pairs_Å": {"Bi–Bi": 3.56}, "lowest_mixture_of_other_formulas": [{"formula": "Bi24O33(AsO4)2", "space_group": "P222", "share_of_atoms": 0.515, "formation_energy_eV_per_atom": -1.328, "structure_is_by_analogy": true}, {"formula": "Bi2O3", "space_group": "P2_1/c", "share_of_atoms": 0.474, "formation_energy_eV_per_atom": -1.284, "structure_is_from": "the Materials Project"}, {"formula": "Bi", "share_of_atoms": 0.01}], "energy_above_that_mixture_meV_per_atom": 30}, "notes_on_the_results": {"notes": ["The values with spin–orbit coupling rest on a further run, with no atom moved. All the others leave it out. In our tests on four compounds of Pb, formation energies lay 0.12 eV per atom below measured enthalpies on average without the coupling, and 0.03 below with it. The coupling's change in the states at the Fermi level is only rough, above all near a band's edge, since its tetrahedra aren't corrected for the bands' curvature.", "Through its 3 to 6 O, each Bi shares edges with 0 to 5 Bi, and corners with 5 to 10 Bi (Bi–O–Bi 97 to 145°) and 0 to 1 As. Through its 4 O, As shares corners with 12 Bi.", "The relaxed crystal is itself among the listed phases, one built by analogy with a form of Bi₂₅GaO₃₉.", "No moments survive from a start with parallel spins.", "Its Fermi level lies about 0.3 eV above a gap of about 2.8 eV, with 2 electrons between them for every 65 atoms. A functional without exact exchange, or a high symmetry, can spread out a carrier that the real crystal traps."]}, "run_times": {"relaxation_and_ground_state": ["The learned potential PET-MAD, first guess at the structure, which DFT may not use (65 atoms): 16 s on 4 vCPUs (AMD EPYC).", "r²SCAN single point, 3 runs (65 atoms): from 19 s (18 k-points, light settings) to 74 s (12 k-points, spin-polarised) on 16 vCPUs, summing to 2.8 min.", "r²SCAN relaxation, 2 runs (65 atoms): 5.1 min (90 k-points, 5 steps) and 9.5 min (48 k-points, 10 steps) on 16 vCPUs (Intel Xeon).", "r²SCAN single point with band energies (65 atoms, 48 k-points, bands at 144 k-points): 4.8 min on 16 vCPUs (Intel Xeon).", "r²SCAN single point with density of states (65 atoms, 18 k-points, 144-point k-mesh for the density of states): 3.1 min on 16 vCPUs (Intel Xeon).", "r²SCAN+SOC single point with density of states (65 atoms, 18 k-points, 144-point k-mesh for the density of states): 12 min on 16 vCPUs (Intel Xeon).", "Together these used 10 vCPU-hours."]}}